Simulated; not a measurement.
{"formula": "Se2O2F2", "space_group": "C2", "property": "electric field gradients and quadrupole couplings", "method": {"name": "r²SCAN+rVV10", "program": "dft", "known_error": "In our tests on 74 crystals, 83 quadrupole couplings of various elements lay typically 10% from the measured ones, and within 25% four times in five, though small ones can be far off."}, "notes": ["The gradients are for atoms at rest. Vzz is the tensor's principal value of largest size. A coupling is the size of eQVzz/h, for the isotope's tabulated quadrupole moment Q (Stone, IAEA, INDC(NDS)-0833, 2021).", "The remaining notes are on the crystal's structure and ground state.", "The gap in r²SCAN+rVV10 is typically 20 to 30% too narrow, by our tests."], "values": {"sites": {"Se": {"Vzz_1e21_V_per_m2": 43.2, "asymmetry": 0.69}, "O": {"Vzz_1e21_V_per_m2": 14.4, "asymmetry": 0.09, "Vzz_axis": "towards a neighbouring Se", "isotope": "17O", "quadrupole_coupling_size_MHz": 8.94, "highest_NQR_line_MHz": 2.68}, "F": {"Vzz_1e21_V_per_m2": 19.4, "asymmetry": 0.08}}}, "structure": {"cell": {"a": 7.662, "b": 4.371, "c": 6.544, "beta": 121.02}, "sites": [["Se", "4c", 0.1921, 0, 0.1719], ["O", "4c", 0.2331, 0.3478, 0.1058], ["F", "4c", 0.1096, 0.1377, 0.3673]], "relaxed_in": "r²SCAN+rVV10", "starting_structure": "a calculated one from the Alexandria database"}, "ground_state": {"method": "r²SCAN+rVV10", "program": "dft", "energy_above_hull_meV_per_atom": 122, "magnetic_order": "none"}, "notes_on_the_results": {"notes": ["Among the atoms of O, Vzz lies along 2 different directions.", "By Löwdin's projections, O's p orbital along the axis of Vzz holds 1.38 electrons, and the two across it 1.76 each on average. These counts move charge from anions to cations, so they compare only between sites with like neighbours, and to about 0.03 electron. In our tests such counts followed large changes of a gradient, but not always those of about 10%."]}, "run_times": {"this_property": ["r²SCAN+rVV10 single point with electric field gradients (6 atoms, 450 k-points): 27 s on 4 vCPUs (AMD EPYC).", "r²SCAN+rVV10 single point (6 atoms, 450 k-points): 25 s on 4 vCPUs (AMD EPYC).", "Together these used 3.5 vCPU-minutes."]}}